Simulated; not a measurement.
{"formula": "ZrWMn", "space_group": "Imma", "property": "Bader charges", "method": {"name": "r²SCAN, with Bader's analysis of the density", "program": "our DFT code", "known_error": "In our tests on over 100 crystals, our DFT code's and VASP's mean charges of an element differed by 0.01 e in the median, and by about 0.3 e at most, in perchlorates, where our DFT code's match a calculation with all the electrons."}, "notes": ["A Bader charge is not an oxidation state: in a salt it's usually smaller, and in an alloy it also counts how the atoms share the space.", "Our own script averages the atoms' charges, and gives any maximum of the density on a bond between two like atoms of a non-metal or metalloid to those atoms.", "Electrons between the atoms, as in an electride, count as an atom's unless the density has a maximum there.", "The values leave out spin–orbit coupling.", "The remaining notes are on the crystal's structure and ground state.", "r²SCAN can give a metal moments that are too large, or that the real one lacks, and can choose the wrong order."], "values": {"mean_charges_e": {"Zr": 1.4, "W": -1.01, "Mn": -0.39}, "mean_basin_volumes_Å3": {"Zr": 14.6, "W": 21.2, "Mn": 14.9}}, "structure": {"cell": {"a": 5.188, "b": 5.291, "c": 7.388}, "sites": [["Zr", "4e", 0, 0.25, 0.6258], ["W", "4c", 0.25, 0.25, 0.25], ["Mn", "4a", 0, 0, 0]], "relaxed_in": "r²SCAN", "starting_structure": "a calculated one, made by putting other elements into a structure from the Materials Project or the Crystallography Open Database and relaxing it with the learned potential PET-OMat"}, "ground_state": {"method": "r²SCAN", "program": "our DFT code", "energy_above_hull_meV_per_atom": 72, "magnetic_order": "antiferromagnetic"}, "run_times": {"this_property": ["Our DFT code, r²SCAN single point with Bader charges (12 atoms, 420 k-points, spin-polarised): 35 s on 16 vCPUs (AMD EPYC)."]}}